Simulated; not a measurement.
{"formula": "ScZrPd2Zn2", "space_group": "P-3m1", "property": "orbital make-up of the electronic states", "method": {"name": "r²SCAN, with Löwdin's projections of the states", "program": "our DFT code", "known_error": "In our tests on 61 crystals, our DFT code and VASP agreed within 0.05 eV on a centre and 1 point on a share nine times in ten, but another choice of orbitals often changes a share by 10 to 60% of itself, and typically moves a centre by 0.1 eV, or by 0.3 for an early metal's d and 0.7 for a metal's p."}, "notes": ["Our DFT code projects the states on free atoms' orbitals, made orthogonal by Löwdin's method, and our own script averages over energy, so counts and shares are approximate.", "A shell's centre is the mean energy of the middle 80% of its filled states, over all its element's atoms, and its marks are the means around their 10% and 90% points. Its count includes its share of the bonds, so a formally empty shell has one too.", "In our tests against measurement (in arXiv:1505.05245 and arXiv:2007.11150), r²SCAN put the d states of Zn and Cd 1.6 to 3.2 eV too high.", "Energies are from the Fermi level, and states are counted down to −12 eV, or −17 for Sc 3d, Zr 4d and Zn 3d. A shell may have gaps between its marks, so its centre is a mean and needn't be a level. Weight in a distant band can pull a mark far out, and the centre too.", "Densities of states are of both spins, and are converged to about 5%, except beside narrow peaks and in dips. Those at the Fermi level are averaged over about 0.1 eV, so beside a steep edge they take in its tail.", "The rest of the states lies in shells that aren't named, such as most elements' outer s, or in no orbital, as between the atoms. Most metals' empty p shells aren't projected on, so their neighbours' counts and shares take in part of that weight.", "The d shell of Sc is wide enough to take in part of the neighbours' states, so its weight in the filled states and at the Fermi level can be too high."], "values": {"filled_shells": {"Sc 3d": {"electrons_per_atom": 2.0, "centre_eV": -1.89, "lower_mark_eV": -5.1, "upper_mark_eV": -0.2}, "Zr 4d": {"electrons_per_atom": 3.3, "centre_eV": -2.1, "lower_mark_eV": -5.3, "upper_mark_eV": -0.3}, "Pd 4d": {"electrons_per_atom": 9.4, "centre_eV": -3.42, "lower_mark_eV": -4.7, "upper_mark_eV": -2.3}, "Zn 3d": {"electrons_per_atom": 9.9, "centre_eV": -7.26, "lower_mark_eV": -7.4, "upper_mark_eV": -7.0}}, "states_at_the_fermi_level_per_eV_per_atom": 0.61, "mean_states_per_eV_per_atom_in_ranges_from_the_fermi_level": {"−1.5 to 0 eV": 0.53, "−0.3 to 0 eV": 0.71, "0 to 0.3 eV": 0.53, "0 to 1.5 eV": 0.67}, "shares_at_the_fermi_level_percent": {"Zr 4d": 33, "Sc 3d": 27, "Pd 4d": 10, "the rest": 29}, "states_at_the_fermi_level_per_eV_per_atom_of_its_element": {"Sc 3d": 0.98, "Zr 4d": 1.21, "Pd 4d": 0.19, "Zn 3d": 0.008}}, "structure": {"cell": {"a": 4.424, "c": 5.97}, "sites": [["Sc", "1a", 0, 0, 0], ["Zr", "1b", 0, 0, 0.5], ["Pd", "2d", "1/3", "2/3", 0.2503], ["Zn", "2d", "1/3", "2/3", 0.7515]], "relaxed_in": "r²SCAN", "starting_structure": "a calculated one from the Alexandria database"}, "ground_state": {"method": "r²SCAN", "program": "our DFT code", "energy_above_hull_meV_per_atom": 58, "magnetic_order": "none"}, "notes_on_the_results": {"notes": ["Within 1.5 eV of the Fermi level the density of states, per eV and atom and averaged over about 0.1 eV, is highest (0.81) at +0.50 eV. Within 1.5 eV of the Fermi level it is lowest (0.33) at −1.10 eV."]}, "run_times": {"this_property": ["Our DFT code, r²SCAN single point with density of states (6 atoms, 486 k-points, 3,179-point k-mesh for the density of states): 32 s on 4 vCPUs (AMD EPYC)."]}}